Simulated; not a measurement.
{"formula": "Rb4Hg3Cl10", "space_group": "I4/mmm", "property": "spin–orbit splittings at the band edges", "method": {"name": "r²SCAN with spin–orbit coupling", "program": "dft", "known_error": "In our tests on 11 semiconductors with no atom heavier than tellurium, r²SCAN's split-off energies were typically 5% under the measured ones (in Carrier and Wei, arXiv:cond-mat/0403409), while its gaps are usually too narrow, and its spin splittings have had only one test against measurement (Sakano et al., arXiv:1205.3005)."}, "notes": ["The bands, and so the gap, were made self-consistent with spin–orbit coupling, with no atom moved.", "The crystal has an inversion, which with time reversal keeps every level twofold, so no band's spins are split.", "Coordinates of k are in the reciprocal axes of the conventional cell."], "caution": "The crystal's structure or ground state is in some doubt; see the notes after the results.", "structure": {"cell": {"a": 5.265, "c": 36.604}, "sites": [["Rb", "4e", 0, 0, 0.3025], ["Rb", "4e", 0, 0, 0.432], ["Hg", "2a", 0, 0, 0], ["Hg", "4e", 0, 0, 0.1445], ["Cl", "4c", 0, 0.5, 0], ["Cl", "4e", 0, 0, 0.0714], ["Cl", "4e", 0, 0, 0.2145], ["Cl", "8g", 0, 0.5, 0.1384]], "relaxed_in": "r²SCAN+rVV10", "starting_structure": "a calculated one from the Alexandria database"}, "values": {"r²SCAN_gap_without_the_coupling_eV": 0.43, "r²SCAN_gap_with_the_coupling_eV": 0.37, "valence_top_at": "zone-boundary point k = (0.5, 0.5, 0)", "conduction_bottom_at": "Γ", "valence_spin_splitting_meV": 0, "valence_spin_splitting_coefficient_α_eV_Å": 0, "conduction_spin_splitting_meV": 0, "conduction_spin_splitting_coefficient_α_eV_Å": 0}, "ground_state": {"method": "r²SCAN+rVV10", "program": "dft", "energy_above_hull_meV_per_atom": 32, "magnetic_order": "none"}, "notes_on_the_results": {"notes": ["Without the coupling, neither edge is a threefold level that lies clear of the other bands, so no split-off energy is given.", "The remaining notes are on the crystal's structure and ground state.", "In r²SCAN+rVV10, a gap as narrow as this crystal's is often half the real one, or less."]}, "run_times": {"this_property": ["r²SCAN single point, 2 runs (17 atoms): 11 s (25 k-points) and 29 s (81 k-points) on 4 vCPUs (Intel Xeon).", "r²SCAN single point with band energies (17 atoms, 49 k-points, bands at 34 k-points): 8 s on 16 vCPUs (AMD EPYC).", "r²SCAN single point with band energies (17 atoms, 49 k-points, bands at 10 k-points): 20 s on 4 vCPUs (Intel Xeon).", "r²SCAN+SOC single point with band energies (17 atoms, 25 k-points, with a search for the band edges over many further k-points): 17 s on 16 vCPUs (AMD EPYC).", "Together these used 11 vCPU-minutes."]}}